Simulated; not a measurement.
{"formula": "Pu2Pt2In", "space_group": "P4/mbm", "property": "electric field gradients and quadrupole couplings", "method": {"name": "r²SCAN", "program": "dft", "known_error": "These runs use the DFT code's usual PAW data, as the ground state did."}, "notes": ["The gradients are for atoms at rest. Vzz is the tensor's principal value of largest size. A coupling is the size of eQVzz/h, for the isotope's tabulated quadrupole moment Q (Stone, IAEA, INDC(NDS)-0833, 2021).", "Spin–orbit coupling is left out, which can move the gradients at and beside Pu, Pt and In. In our tests it moved some heavy elements' by next to nothing, and Bi's in Bi₂Se₃ by over half.", "We haven't compared a gradient at Pt with measurement, so the known error doesn't cover it.", "The gradients are those of the magnetic state, whose order, uneven filling of the orbitals or slight distortion can give a site a gradient or an asymmetry that the structure's symmetry forbids. Where it makes a site's atoms differ, the largest is given. An NQR line leaves out the hyperfine field of that order, which would split it.", "The remaining notes are on the crystal's structure and ground state.", "A partly filled 5f shell has several states in r²SCAN, and a calculation can end in one that is up to 0.1 eV per atom above the lowest, with another gap and another ranking of the magnetic orders. In our tests, r²SCAN's volumes for metals with moments on plutonium ran from 6% too small to 10% too large.", "The ground state's moments on plutonium are the spins alone, without the orbital moments that spin–orbit coupling brings. The real moments on plutonium, and their order, may be quite different, and in many such metals they vanish.", "DFT can miss strong correlation in the 5f bands of plutonium, so the real states at the Fermi level may be quite different.", "r²SCAN can give a metal moments that are too large, or that the real one lacks, and can choose the wrong order."], "caution": "Some of these results are doubtful; see the notes after them.", "structure": {"cell": {"a": 7.718, "c": 3.827}, "sites": [["Pu", "4g", 0.1737, 0.6737, 0], ["Pt", "4h", 0.3697, 0.8697, 0.5], ["In", "2b", 0, 0, 0.5]], "relaxed_in": "r²SCAN", "starting_structure": "a calculated one from the Materials Project"}, "values": {"sites": {"Pu": {"Vzz_1e21_V_per_m2": null}, "Pt": {"Vzz_1e21_V_per_m2": 26.9, "asymmetry": 0.4, "Vzz_axis": "along c"}, "In": {"Vzz_1e21_V_per_m2": 7.19, "asymmetry": 0.21, "isotope": "115In", "quadrupole_coupling_size_MHz": 134, "highest_NQR_line_MHz": 22.3}}}, "ground_state": {"method": "r²SCAN", "program": "dft", "energy_above_hull_meV_per_atom": 1, "magnetic_order": "antiferromagnetic"}, "notes_on_the_results": {"notes": ["In 10²¹ V/m², Vzz comes out as −9.44 (asymmetry 0.58) at Pu. That isn't given as a value, since the f shell may be partly filled, and this calculation can't be relied on for which of its orbitals are filled.", "By Löwdin's projections in the DFT code, Pt's d orbitals hold 8.93 electrons, and dxy + dx²−y² − (dxz + dyz)/2 − dz² is 0.00, with z along the axis of Vzz. These counts move charge from anions to cations, so they compare only between sites with like neighbours, and to about 0.03 electron. A positive imbalance makes Vzz more positive, but uneven p orbitals, which aren't counted, often outweigh it.", "The gradient at Pt is what is left of large parts that cancel.", "At In, a coarser mesh of k-points may change the gradient by up to a quarter, or by 0.04 × 10²¹ V/m² where it is small.", "The remaining notes are on the crystal's structure and ground state.", "In its magnetic order, a distortion strains the crystal by up to 0.5% and shifts atoms by up to 0.02 Å, which is averaged out in the structure that is given."]}, "run_times": {"this_property": ["r²SCAN single point with electric field gradients (20 atoms, 400 k-points, spin-polarised): 14 min on 16 vCPUs (Intel Xeon).", "r²SCAN single point with electric field gradients on a coarser k-mesh as a check (20 atoms, 200 k-points, spin-polarised): 6.4 min on 16 vCPUs (Intel Xeon).", "r²SCAN single point (20 atoms, 200 k-points, spin-polarised): 2.1 min on 16 vCPUs (AMD EPYC).", "Together these used 6.0 vCPU-hours."]}}